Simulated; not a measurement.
{"formula": "Na3Ce2TiS6", "space_group": "C2/m", "property": "electric field gradients and quadrupole couplings", "method": {"name": "r²SCAN", "program": "dft", "known_error": "In our tests on 74 crystals, none a known magnet or with a U, 83 quadrupole couplings lay typically 10% from the measured ones, but small ones can be far off, and in four salts with nearly degenerate d orbitals Fe's Mössbauer splittings were mostly 1.6 to 3 times too large."}, "notes": ["The gradients are for atoms at rest. Vzz is the tensor's principal value of largest size. A coupling is the size of eQVzz/h, for the isotope's tabulated quadrupole moment Q (Stone, IAEA, INDC(NDS)-0833, 2021). A site's number counts its element's sites in the structure's order.", "Spin–orbit coupling is left out, which can move the gradients at and beside Ce. In our tests it moved some heavy elements' by next to nothing, and Bi's in Bi₂Se₃ by over half.", "The gradients are those of the magnetic state, whose order, uneven filling of the orbitals or slight distortion can give a site a gradient or an asymmetry that the structure's symmetry forbids. Where it makes a site's atoms differ, the largest is given. An NQR line leaves out the hyperfine field of that order, which would split it.", "The remaining notes are on the crystal's structure and ground state.", "r²SCAN leaves the 4f electron of trivalent Ce at the Fermi level, which can make an insulator a metal. A partly filled 4f shell has several states in r²SCAN, and a calculation can end in one that is up to 0.1 eV per atom above the lowest.", "Beside the open 4f shell of trivalent Ce, Eu or Yb, the gap in r²SCAN usually opens at the 4f levels, and was 4 to 8 times too narrow in our tests on five oxides.", "r²SCAN can choose the wrong magnetic order, or give one to a crystal that really has none."], "values": {"sites": {"Na1": {"Vzz_1e21_V_per_m2": 1.03, "asymmetry": 0.48, "Vzz_axis": "towards a neighbouring S", "isotope": "23Na", "quadrupole_coupling_size_MHz": 2.59, "highest_NQR_line_MHz": 1.35}, "Na2": {"Vzz_1e21_V_per_m2": -0.46, "asymmetry": 0.03, "Vzz_axis": "towards a neighbouring S", "isotope": "23Na", "quadrupole_coupling_size_MHz": 1.17, "highest_NQR_line_MHz": 0.583}, "Ce": {"Vzz_1e21_V_per_m2": null}, "Ti": {"Vzz_1e21_V_per_m2": 5.76, "asymmetry": 0.41, "isotope": "49Ti", "quadrupole_coupling_size_MHz": 34.4, "highest_NQR_line_MHz": 7.24}, "S1": {"Vzz_1e21_V_per_m2": 2.89, "asymmetry": 0.03, "isotope": "33S", "quadrupole_coupling_size_MHz": 4.84, "highest_NQR_line_MHz": 2.42}, "S2": {"Vzz_1e21_V_per_m2": 3.65, "asymmetry": 0.24, "isotope": "33S", "quadrupole_coupling_size_MHz": 6.13, "highest_NQR_line_MHz": 3.1}}}, "structure": {"cell": {"a": 6.944, "b": 11.959, "c": 6.998, "beta": 108.99}, "sites": [["Na", "2a", 0, 0, 0], ["Na", "4g", 0, 0.3339, 0], ["Ce", "4h", 0, 0.169, 0.5], ["Ti", "2d", 0, 0.5, 0.5], ["S", "4i", 0.2733, 0, 0.7183], ["S", "8j", 0.2324, 0.3465, 0.7301]], "relaxed_in": "r²SCAN", "starting_structure": "a calculated one from the Alexandria database"}, "ground_state": {"method": "r²SCAN", "program": "dft", "energy_above_hull_meV_per_atom": 50, "magnetic_order": "antiferromagnetic"}, "notes_on_the_results": {"notes": ["In 10²¹ V/m², Vzz comes out as +4.88 (asymmetry 0.23) at Ce. That isn't given as a value, since the f shell may be partly filled, and this calculation can't be relied on for which of its orbitals are filled."]}, "run_times": {"this_property": ["r²SCAN single point with electric field gradients, 2 runs (24 atoms, 180 k-points, spin-polarised): 2.7 to 3.2 min each on 16 vCPUs (Intel Xeon)."]}}